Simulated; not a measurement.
{"material": "RhSi", "structure_type": "B20", "space_group": "P2_13 (198)", "method": "Plane-wave PAW DFT, on a perfect, fully ordered crystal. r²SCAN, PBEsol and RPBE each relaxed it at 0 K within its space group, and searched its primitive cell for a lower electronic or magnetic state. Each keeps its own lattice. The main method is r²SCAN, whose lattice and moments any further method takes, with no such search. Spin–orbit coupling is left out unless it's named. The linearised Boltzmann equation was solved with harmonic phonons and their couplings from density-functional perturbation theory. It leaves out thermal expansion, anharmonicity, defects, and scattering by other electrons or by spins. A mean resistivity is that of the mean conductivity. A mean free path is the Fermi surface's ρλ over the resistivity, unless it's weighted by the current.", "lab_check": "This method missed its lab check. At room temperature the main method differed from the measured phonon-limited resistivities of 10 compounds by a factor of 1.6 on average (7 too low). Studies of one compound can differ by 70%. It differed from 16 less certain values, most of which include defects' resistance, by a factor of 1.9 on average (15 too low).", "conventional_cell_by_method": {"r²SCAN": {"a_A": 4.6829}, "PBEsol": {"a_A": 4.673}, "RPBE": {"a_A": 4.742}}, "primitive_cell_in_r²SCAN": {"vectors_A": [[4.6829, 0.0, 0.0], [0.0, 4.6829, 0.0], [0.0, 0.0, 4.6829]], "fractional_sites": [["Si", 0.158, 0.342, 0.658], ["Si", 0.342, 0.658, 0.158], ["Si", 0.658, 0.158, 0.342], ["Si", 0.842, 0.842, 0.842], ["Rh", 0.8474, 0.6526, 0.3474], ["Rh", 0.6526, 0.3474, 0.8474], ["Rh", 0.3474, 0.8474, 0.6526], ["Rh", 0.1526, 0.1526, 0.1526]]}, "by_method": {"r²SCAN": {"resistivity_uohm_cm": {"295 K": 64.2, "373 K": 78.5, "673 K": 112.0}, "at_295_K": {"mean_free_path_nm": 11.9, "current_weighted_mean_free_path_nm": 16.1}, "on_the_0_K_Fermi_surface": {"electron_phonon_coupling": 0.121, "transport_coupling": 0.121, "log_mean_phonon_meV": 24.1, "squared_plasma_energy_eV2": 2.04}}, "PBEsol": {"resistivity_uohm_cm": {"295 K": 63.7, "373 K": 77.6, "673 K": 110.0}, "at_295_K": {"mean_free_path_nm": 11.7, "current_weighted_mean_free_path_nm": 16.0}, "on_the_0_K_Fermi_surface": {"electron_phonon_coupling": 0.114, "transport_coupling": 0.115, "log_mean_phonon_meV": 23.9, "squared_plasma_energy_eV2": 1.97}}, "RPBE": {"resistivity_uohm_cm": {"295 K": 70.5, "373 K": 84.4, "673 K": 120.0}, "at_295_K": {"mean_free_path_nm": 10.3, "current_weighted_mean_free_path_nm": 14.5}, "on_the_0_K_Fermi_surface": {"electron_phonon_coupling": 0.138, "transport_coupling": 0.136, "log_mean_phonon_meV": 22.0, "squared_plasma_energy_eV2": 1.93}}, "r²SCAN with spin–orbit coupling": {"resistivity_uohm_cm": {"295 K": 64.8, "373 K": 79.2, "673 K": 114.0}, "at_295_K": {"mean_free_path_nm": 12.0, "current_weighted_mean_free_path_nm": 16.2}, "on_the_0_K_Fermi_surface": {"electron_phonon_coupling": 0.122, "transport_coupling": 0.121, "log_mean_phonon_meV": 24.1, "squared_plasma_energy_eV2": 2.0}}}, "mean_resistivity_at_295_K": {"range_across_methods_as_percent_of_their_mean": 10.0, "over_copper's_in_the_same_functional": {"r²SCAN": 38.7, "PBEsol": 39.3, "RPBE": 37.8, "r²SCAN with spin–orbit coupling": 39.1}}, "convergence_in_r²SCAN_at_295_K": {"meshes": {"electrons": [12, 12, 12], "phonons": [3, 3, 3], "scattering": [12, 12, 12]}, "compared_with": {"electrons": [20, 20, 20], "phonons": [5, 5, 5], "scattering": [18, 18, 18]}, "largest_change_of_the_resistivity_along_an_axis_percent": 0.0}, "run_times": ["r²SCAN relaxation of the crystal, with a search for lower electronic states, in the DFT code (8 atoms): 59 s on 16 vCPUs (AMD EPYC).", "PBEsol relaxation of the crystal, with a search for lower electronic states, in the DFT code (8 atoms): 27 s on 32 vCPUs (AMD EPYC).", "RPBE relaxation of the crystal, with a search for lower electronic states, in the DFT code (8 atoms): 31 s on 32 vCPUs (AMD EPYC).", "r²SCAN phonons and phonon-limited resistivity, in the DFT code, 3 runs (8 atoms): 894 to 5,209 s each on 32 vCPUs (AMD EPYC).", "PBEsol phonons and phonon-limited resistivity, in the DFT code, 2 runs (8 atoms): 734 to 996 s each on 32 vCPUs (AMD EPYC).", "RPBE phonons and phonon-limited resistivity, in the DFT code, 2 runs (8 atoms): 562 to 912 s each on 32 vCPUs (AMD EPYC).", "r²SCAN with spin–orbit coupling phonons and phonon-limited resistivity, in the DFT code, in which at least one calculation stopped for want of memory, 2 runs: 3,474 to 5,605 s each on 32 vCPUs (AMD EPYC).", "r²SCAN with spin–orbit coupling phonons and phonon-limited resistivity, in the DFT code, 2 runs (8 atoms): 236 to 341 s each on one H200."]}